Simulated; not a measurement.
{"formula": "Sc4Mg3In2", "space_group": "P-3m1", "property": "optical response and colour of a metal", "method": {"name": "r²SCAN", "program": "dft", "known_error": "In our tests on 21 metals, its reflectance near 633 nm missed the measured one by 4 percentage points in the median, but by 19 to 28 in copper, TiN and AuAl₂, and in an earlier test by 38 in VN."}, "notes": ["The spectrum is that of independent particles, without local fields or spin–orbit coupling. The free electrons' damping isn't calculated, but taken as 0.1 eV. The transitions between bands are smeared by 0.1 eV, and their lifetimes, which would smooth peaks and dips, are left out.", "A reflectance is a flat surface's at normal incidence, and the colour is that of its mirror reflection in daylight. They and ε are means over polarisations. The film is free-standing and has that mean ε, and the sunlight is AM1.5G. The sphere is far smaller than the wavelength, and a value for a range is a mean over photon energy.", "The lowest plasmon is taken as the first energy at which ε₁ rises through zero with an ε₂ under 2, or under 5 if that zero is sharp. The strongest peak of energy loss can lie far higher. Over 8 eV ε₁ often grazes zero, so the plasmon can be many eV wide, and another zero could have counted. Its energy hasn't been tested against measurement."], "structure": {"cell": {"a": 4.993, "c": 9.55}, "sites": [["Sc", "2c", 0, 0, 0.3276], ["Sc", "2d", "1/3", "2/3", 0.1291], ["Mg", "1a", 0, 0, 0], ["Mg", "2d", "1/3", "2/3", 0.4843], ["In", "2d", "1/3", "2/3", 0.8048]], "relaxed_in": "r²SCAN", "starting_structure": "a calculated one from the Alexandria database"}, "values": {"unscreened_plasma_energy_of_free_electrons_eV": 2.27, "polarisation_of_plasmon_and_onset": "none, as they are those of the mean ε", "lowest_plasmon_eV": 12.32, "interband_onset_eV": null, "reflectance_percent": {"450 nm": 46, "550 nm": 53, "633 nm": 59, "650 nm": 59}, "permittivity_at_633_nm": {"ε1": -5.6, "ε2": 17}, "interband_ε2": {"0.5 eV": 69, "0.75 eV": 46, "1 eV": 32, "1.25 eV": 32, "1.5 eV": 28, "2 eV": 16, "3 eV": 9.5, "5 eV": 12}, "plasmonic_quality_−ε1/ε2_at_633_nm": 0.34, "colour_CIELAB": {"L*": 78, "a*": 3, "b*": 8, "C*": 9}, "sunlight_absorbed_by_an_opaque_piece_percent": 42, "daylight_through_a_10_nm_film_percent": 33, "width_of_hyperbolic_range_eV": 0.0, "absorption_of_a_small_sphere_in_water_um2_per_um3": {"400 to 700 nm": 22, "700 to 1350 nm": 5.0}, "mean_interband_ε2_from_800_to_2500_nm": 40}, "ground_state": {"method": "r²SCAN", "program": "dft", "energy_above_hull_meV_per_atom": 45, "magnetic_order": "none"}, "notes_on_the_results": {"notes": ["The free electrons' plasma energy is 2.27 eV (2.2 across c and 2.3 along c). The mean ε₁ first rises through zero at 0.20 eV, but with an ε₂ of 144 that is too damped to count as a plasmon. The lowest zero that is sharp, or has little loss, is the plasmon at 12.32 eV.", "Up to 8 eV, the mean ε₂ of the transitions between bands has a local peak of 12 at 4.9 eV. It is already over 1 at 0.3 eV, the lowest energy that is looked at, so no onset is given. A clear window, in which it stays under 1 just above the plasmon, is looked for only where the plasmon lies under 5 eV.", "Between 0.5 and 5 eV, a small sphere of it in water absorbs with its most prominent peak at 3.76 eV, where its cross-section for each volume is 47 μm² per μm³ and ε is −1.1 + 7.8i for the polarisation that absorbs most. The sphere's plasmon needs ε₁ near −3.5 and a small ε₂.", "From 4.51 eV to 4.90 eV, ε₁ is negative for one polarisation and positive for another, and that is the widest of several such stretches. But to count as hyperbolic it has to be larger in size than ε₂ in both, and no such range is 0.05 eV wide. Within that stretch it comes nearest at 4.79 eV, where ε is −3.5 + 11i across c and 4.6 + 14i along c."]}, "run_times": {"this_property": ["r²SCAN single point with independent-particle optics (9 atoms, 375 k-points, 130 bands, k·p interpolation between the k-points): 61 s on 4 vCPUs (AMD EPYC)."]}}